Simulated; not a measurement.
{"formula": "C19H9F6O3P", "space_group": "R-3c", "property": "point defect", "of": {"defect": "O vacancy"}, "method": {"name": "r²SCAN+rVV10 supercell at one k-point, searched from several starting structures in PBEsol, corrected for its size, and set against HSE06's band edges", "program": "VASP 6.6.1, with our DFT code for the band edges and the permittivity, and pydefect 0.10.1 for the correction", "known_error": "Seven anion vacancies' levels were 0.6 eV from measured ones on average; formation energies were 0.5 eV off for Schottky and Frenkel pairs, nearly all in halides, and a like calculation of neutral oxygen vacancies was 0.8 eV off."}, "notes": ["Charges from +2 to −2 were calculated, in a supercell of 76 atoms whose images lie 9.2 Å apart. There, at one mean-value k-point, away from Γ, VASP relaxed 13 defect structures with PBEsol, and then, with r²SCAN+rVV10, the best at each charge that the defect held. A relaxation stops, often at its first step in the second functional, once it is predicted to gain under 4 meV more in the first or 8 meV in the second, and that gain is counted. One that runs out of steps may have up to 50 meV left. The size correction (after Kumagai and Oba) uses a static permittivity of 2.9 to 4.7 by axis.", "The remaining notes are on the crystal's structure and ground state.", "In a crystal of molecules, the gap in r²SCAN+rVV10 was typically 35 to 45% narrower than by G₀W₀ in our tests."], "caution": "Some of these results are doubtful; see the notes after them.", "values": {"host_band_gap_eV": 2.58, "stable_charges": [0], "transition_levels": [], "formation_energy_with_fermi_level_at_valence_band_top_eV": {"0": 0.72, "-1": 3.42}, "formation_energy_with_fermi_level_in_mid_gap_eV": 0.72, "growth_for_these_energies": {"chemical_potentials_from_elements_at_0_K_eV": {"O": -2.67}, "in_equilibrium_with": ["the phases into which the crystal would decompose, in its place", "elemental C", "solid CH₄ from the Materials Project", "solid (H₃O)F from the Materials Project", "solid (H₃PO₄)₂·H₂O from the Materials Project", "solid (H₃O)PF₆ (structure by analogy)"]}}, "structure": {"cell": {"a": 12.756, "c": 16.429}, "sites": [["C", "6a", 0, 0, 0.25], ["C", "18e", 0.1088, 0, 0.25], ["C", "18e", 0.3227, 0, 0.25], ["C", "36f", 0.0067, 0.4513, 0.9122], ["C", "36f", 0.1075, 0.2181, 0.7481], ["H", "18e", 0.4077, 0, 0.25], ["H", "36f", 0.0783, 0.5289, 0.5914], ["P", "6b", 0, 0, 0], ["O", "18e", 0.7828, 0, 0.25], ["F", "36f", 0.0511, 0.1192, 0.057]], "relaxed_in": "r²SCAN+rVV10", "starting_structure": "a measured one from the Crystallography Open Database"}, "ground_state": {"method": "r²SCAN+rVV10", "program": "our DFT code", "energy_above_hull_meV_per_atom": 194, "magnetic_order": "none"}, "notes_on_the_results": {"notes": ["Aligned by the mean electrostatic potential, HSE06's valence-band top lies 0.34 eV below r²SCAN+rVV10's, and its conduction-band bottom 0.24 eV above r²SCAN+rVV10's, whose gap is 2.00 eV with the supercell's settings. Unless it is said below, a deep level stays put while those edges move, so its depth changes by that edge's shift.", "The defect is neutral at every Fermi level, with no level in the gap. No negative state was found to be stable in the gap (though the crossing (0/−1) lies only 0.13 eV inside the conduction band).", "At a charge of 0, its 2 nearest C (at first 1.37 Å away) move about 0.25 Å inwards, and two C have formed a bond of 1.53 Å.", "By these energies the crystal can't form from F₂, H₂ and O₂ at 1000 K and 1 bar (−1.09 eV for F, −0.71 eV for H and −1.10 eV for O), so, of the growths that its competing phases allow, the one that needs the least of those gases is taken, whether or not it is the best. These energies put the crystal 194 meV per atom above its competing phases of other formulas, so it is taken as level with them, which narrows the chemical potentials' range or fixes them.", "With the Fermi level at the valence-band top, the formation energy is 7.12 eV at a charge of −2. By these runs that charge is never stable, and in a larger cell the defect may not keep it.", "No growth is in equilibrium with so unstable a crystal. Its own atoms' chemical potentials are on average 0.19 eV higher than those that are used, and one element's may be many times that, which would shift the formation energies, but not the levels.", "At a charge of −1, where it isn't stable, the last carriers may be the band's own, which only so small a cell holds near the defect. HSE06 often makes so wide a gap too narrow, by a few tenths of an eV or, in the widest, by over 2 eV, so levels may lie further from one edge or both than is given, and one just inside the true gap may be missed. The edges' error also passes into the formation energies of charged states, and of those with a shallow or localised carrier.", "The remaining notes are on the crystal's structure and ground state.", "Its volume ends 5% smaller than in the measured structure from which it began. The calculation leaves out thermal and zero-point expansion."]}, "run_times": {"this_property": ["Our DFT code, r²SCAN single point, 2 runs (76 atoms): 17 s (54 k-points) and 19 s (3×3×3 k-mesh) on 16 vCPUs (Intel Xeon).", "Our DFT code, r²SCAN single point with band energies, 3 runs (76 atoms): from 14 s (32 k-points, bands at 4 k-points) to 22 s (3×3×3 k-mesh, bands at 24 k-points) on 16 vCPUs (Intel Xeon), summing to 57 s.", "Our DFT code, HSE06 single point (76 atoms, 3×3×3 k-mesh): 2.5 min on 32 vCPUs (Intel Xeon).", "Our DFT code, r²SCAN DFPT Γ-point phonons, permittivity and Born charges with their ground state (76 atoms, 3×3×3 k-mesh, further k-points of its own for the field's response): 5.1 min on 16 vCPUs (Intel Xeon).", "pydefect, finite-size charge corrections, 12 runs: 2 to 4 s each on 4 vCPUs (Intel Xeon), summing to 35 s.", "Its runs, timed or not, include those on the perfect crystal, and any on an element, but not those behind its hull of competing phases."]}}